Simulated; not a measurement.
{"formula": "Sc4Ti2C3S3", "space_group": "C2/c", "property": "orbital make-up of the electronic states", "method": {"name": "r²SCAN, with Löwdin's projections of the states", "program": "our DFT code", "known_error": "In our tests on 61 crystals, our DFT code and VASP agreed within 0.05 eV on a centre and 1 point on a share nine times in ten, but another choice of orbitals often changes a share by 10 to 60% of itself, and typically moves a centre by 0.1 eV, or by 0.3 for an early metal's d and 0.7 for a metal's p."}, "notes": ["Our DFT code projects the states on free atoms' orbitals, made orthogonal by Löwdin's method, and our own script averages over energy, so counts and shares are approximate.", "A shell's centre is the mean energy of the middle 80% of its filled states, over all its element's atoms, and its marks are the means around their 10% and 90% points. Its count includes its share of the bonds, so a formally empty shell has one too.", "Energies are from the Fermi level, and states are counted down to −17 eV. A shell may have gaps between its marks, so its centre is a mean and needn't be a level. Weight in a distant band can pull a mark far out, and the centre too.", "Densities of states are of both spins, and are converged to about 5%, except beside narrow peaks and in dips. Those at the Fermi level are averaged over about 0.1 eV, so beside a steep edge they take in its tail.", "The rest of the states lies in shells that aren't named, such as most elements' outer s, or in no orbital, as between the atoms. Most metals' empty p shells aren't projected on, so their neighbours' counts and shares take in part of that weight.", "The d shell of Sc is wide enough to take in part of the neighbours' states, so its weight in the filled states and at the Fermi level can be too high."], "structure": {"cell": {"a": 10.062, "b": 5.816, "c": 12.18, "beta": 105.95}, "sites": [["Sc", "8f", 0.119, 0.0803, 0.1059], ["Sc", "8f", 0.213, 0.0849, 0.394], ["Ti", "8f", 0.0539, 0.4156, 0.9068], ["C", "4c", 0.25, 0.25, 0], ["C", "8f", 0.0771, 0.2685, 0.5], ["S", "4e", 0, 0.903, 0.25], ["S", "8f", 0.1602, 0.4231, 0.2501]], "relaxed_in": "r²SCAN", "starting_structure": "a calculated one from the Open Quantum Materials Database"}, "values": {"filled_shells": {"Sc 3d": {"electrons_per_atom": 1.8, "centre_eV": null, "lower_mark_eV": null, "upper_mark_eV": -0.8}, "Ti 3d": {"electrons_per_atom": 2.7, "centre_eV": -2.99, "lower_mark_eV": -7.5, "upper_mark_eV": -0.5}, "C 2p": {"electrons_per_atom": 3.5, "centre_eV": -2.73, "lower_mark_eV": -4.2, "upper_mark_eV": -1.9}, "S 3p": {"electrons_per_atom": 4.8, "centre_eV": -4.52, "lower_mark_eV": -6.1, "upper_mark_eV": -2.6}}, "states_at_the_fermi_level_per_eV_per_atom": 0.33, "mean_states_per_eV_per_atom_in_ranges_from_the_fermi_level": {"−1.5 to 0 eV": 0.13, "−0.3 to 0 eV": 0.27, "0 to 0.3 eV": 0.45, "0 to 1.5 eV": 0.41}, "shares_at_the_fermi_level_percent": {"Sc 3d": 45, "Ti 3d": 43, "C 2p": 5, "S 3p": 4, "the rest": 4}, "states_at_the_fermi_level_per_eV_per_atom_of_its_element": {"Sc 3d": 0.44, "Ti 3d": 0.85, "C 2p": 0.064, "S 3p": 0.047}}, "ground_state": {"method": "r²SCAN", "program": "our DFT code", "energy_above_hull_meV_per_atom": 92, "magnetic_order": "none"}, "notes_on_the_results": {"notes": ["Part of Sc 3d lies far down, among the s bands, which pull its lower mark down to −9.5 eV, and can pull its centre too, which comes out at −3.45 eV, so neither is given as a value.", "Within 1.5 eV of the Fermi level the density of states, per eV and atom and averaged over about 0.1 eV, is highest (0.68) at the upper end of that range. Within 1.5 eV of the Fermi level it is lowest (0.029) at −1.00 eV."]}, "run_times": {"this_property": ["Our DFT code, r²SCAN single point with density of states (24 atoms, 147 k-points, 1,014-point k-mesh for the density of states): 1.9 min on 16 vCPUs (Intel Xeon)."]}}